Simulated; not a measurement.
{"formula": "C14H11NO", "space_group": "P-1", "property": "orbital make-up of the electronic states", "method": {"name": "r²SCAN+rVV10, with Löwdin's projections of the states", "program": "our DFT code", "known_error": "In our tests on 61 crystals, our DFT code and VASP agreed within 0.05 eV on a centre and 1 point on a share nine times in ten, but another choice of orbitals often changes a share by 10 to 60% of itself, and typically moves a centre by 0.1 eV, or by 0.3 for an early metal's d and 0.7 for a metal's p."}, "notes": ["Our DFT code projects the states on free atoms' orbitals, made orthogonal by Löwdin's method, and our own script averages over energy, so counts and shares are approximate.", "A shell's centre is the mean energy of the middle 80% of its filled states, over all its element's atoms, and its marks are the means around their 10% and 90% points. Its count includes its share of the bonds, so a formally empty shell has one too.", "Energies are from the valence-band top, and states are counted down to −12 eV. A shell may have gaps between its marks, so its centre is a mean and needn't be a level. Weight in a distant band can pull a mark far out, and the centre too.", "The shares of the highest filled and the lowest empty state are means over any states that are degenerate with them. Those within 0.3 eV can differ, since a flatter band nearby can outweigh that state.", "The rest of the states lies in shells that aren't named, such as most elements' outer s, or in no orbital, as between the atoms.", "The remaining notes are on the crystal's structure and ground state.", "In a crystal of molecules, the gap in r²SCAN+rVV10 was typically 35 to 45% narrower than by G₀W₀ in our tests."], "caution": "Some of these results are doubtful; see the notes after them.", "structure": {"cell": {"a": 5.619, "b": 8.442, "c": 10.959, "alpha": 77.21, "beta": 86.46, "gamma": 79.03}, "sites": [["C", "2i", 0.0863, 0.2424, 0.0075], ["C", "2i", 0.1, 0.0386, 0.203], ["C", "2i", 0.0968, 0.4664, 0.2966], ["C", "2i", 0.1126, 0.7462, 0.3118], ["C", "2i", 0.115, 0.2441, 0.6286], ["C", "2i", 0.1289, 0.523, 0.6427], ["C", "2i", 0.1358, 0.8877, 0.7674], ["C", "2i", 0.147, 0.6844, 0.9623], ["C", "2i", 0.2077, 0.1061, 0.0902], ["C", "2i", 0.2162, 0.6001, 0.2752], ["C", "2i", 0.2375, 0.8925, 0.2913], ["C", "2i", 0.2335, 0.3791, 0.6045], ["C", "2i", 0.2557, 0.7485, 0.8502], ["C", "2i", 0.2665, 0.9419, 0.6482], ["H", "2i", 0.1726, 0.2929, 0.9199], ["H", "2i", 0.1808, 0.3529, 0.2685], ["H", "2i", 0.2239, 0.6265, 0.6246], ["H", "2i", 0.2412, 0.5767, 0.0257], ["H", "2i", 0.2535, 0.9246, 0.3818], ["H", "2i", 0.3507, 0.1229, 0.5126], ["H", "2i", 0.3919, 0.0514, 0.0689], ["H", "2i", 0.395, 0.5915, 0.2308], ["H", "2i", 0.4074, 0.3698, 0.5553], ["H", "2i", 0.4208, 0.8604, 0.2541], ["H", "2i", 0.4356, 0.6923, 0.8239], ["O", "2i", 0.4188, 0.8393, 0.6056], ["N", "2i", 0.2279, 0.1021, 0.5857]], "relaxed_in": "r²SCAN+rVV10", "starting_structure": "a measured one from the Crystallography Open Database"}, "values": {"filled_shells": {"C 2p": {"electrons_per_atom": 2.8, "centre_eV": -4.8, "lower_mark_eV": -9.4, "upper_mark_eV": -1.0}, "H 1s": {"electrons_per_atom": 0.7, "centre_eV": -5.74, "lower_mark_eV": -9.7, "upper_mark_eV": -3.1}, "O 2p": {"electrons_per_atom": 4.7, "centre_eV": -3.34, "lower_mark_eV": -6.9, "upper_mark_eV": -0.9}, "N 2p": {"electrons_per_atom": 3.7, "centre_eV": -5.87, "lower_mark_eV": -10.7, "upper_mark_eV": -1.0}}, "shares_within_0.3_eV_of_the_valence_band_top_percent": {"C 2p": 72, "N 2p": 15, "O 2p": 11, "H 1s": 1, "the rest": 1}, "shares_within_0.3_eV_of_the_conduction_band_bottom_percent": {"C 2p": 78, "O 2p": 9, "N 2p": 6, "H 1s": 1, "the rest": 5}, "shares_of_the_highest_filled_state_percent": {"C 2p": 72, "N 2p": 17, "O 2p": 9, "H 1s": 1, "the rest": 1}, "shares_of_the_lowest_empty_state_percent": {"C 2p": 77, "O 2p": 10, "N 2p": 5, "H 1s": 2, "the rest": 6}}, "ground_state": {"method": "r²SCAN+rVV10", "program": "our DFT code", "energy_above_hull_meV_per_atom": 157, "magnetic_order": "none"}, "notes_on_the_results": {"notes": ["What a shell has below the lowest energy that is counted, as in the 2s bands of N, O and F, is left out, so its count can be short. That limit may run through a band here, so the marks and centres of N 2p may depend on it.", "The remaining notes are on the crystal's structure and ground state.", "Its volume ends 7% smaller than in the measured structure from which it began. The calculation leaves out thermal and zero-point expansion."]}, "run_times": {"this_property": ["Our DFT code, r²SCAN+rVV10 single point with density of states (54 atoms, 45 k-points, 420-point k-mesh for the density of states): 2.7 min on 16 vCPUs (Intel Xeon)."]}}